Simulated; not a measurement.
{"series": "ZrO2 with 1 X on cation sites, 1 Gd on cation sites and 1 anion vacancy, in a cell of 32 formula units, stress-free", "what_changes": "the element X", "about": "These values are gathered from the members' own records, and the series may have further members that aren't given here. A pair of members is compared in the methods that have both. The methods disagree on it if two put it in opposite orders, each by more than any stated margin, and it's otherwise too close to tell if one is within that margin. Signs are counted likewise. A percentage is null where the mean size is within the margin. Agreement between methods doesn't show that they're right.", "quantities": [{"quantity": "the monoclinic (P2₁/c) phase's energy over the polar phase's, in meV per formula unit", "methods_and_checks": ["DFT, from structures that the learned potential PET-MAD proposed. Each semilocal functional has its own relaxations, and any other method is a single point on those of r²SCAN+rVV10. The nearest checks against measurements follow, for r²SCAN+rVV10. The tetragonal phase's energy over the monoclinic's at 0 K, against the heats of that change in hot HfO2 and ZrO2: 28% too high on 2 values (mark 30%); the change is 98% off. This missed our marks. Whether the dopants with which one lab found a high remanent polarisation (Y, La, Sr, Ba, Nd, Sm and Er) favour polar over monoclinic HfO2, at 6.25%, more than those with a low one (Al, Ga, In, Mg, Co and Ni): 42 of 42 pairs go the right way. This met our marks. The order within either group wasn't tested. Which way HfO2's phases move with more Y, Sr, Ba, Mg or Ce, against experiment: 5 of 6 go the right way. This met our marks. The wrong one is Mg's."], "members": [{"member": "La", "r²SCAN+rVV10": -15.4, "r²SCAN": -31.2, "PBEsol": -33.0, "LDA": -19.2, "HSE06": -43.0}, {"member": "Al", "r²SCAN+rVV10": -31.9, "r²SCAN": -43.6, "PBEsol": -48.6, "LDA": -38.1, "HSE06": -53.4}, {"member": "Y", "r²SCAN+rVV10": -22.4, "r²SCAN": -39.6, "PBEsol": -41.4, "LDA": -26.8, "HSE06": -53.5}], "agreement": {"margin": 2.0, "all methods": {"on_each_member's_sign": {"agree": 3, "disagree": 0}, "on_each_pair's_order": {"agree": 2, "disagree": 0, "too_close_to_tell": 1}}, "r²SCAN against r²SCAN+rVV10": {"on_each_member's_sign": {"agree": 3, "disagree": 0}, "on_each_pair's_order": {"agree": 3, "disagree": 0}, "mean_difference": -14.9, "mean_absolute_difference_as_percent_of_the_mean_size": 64.1, "mean_absolute_difference_in_changes_between_members_as_percent_of_their_mean_size": 33.3}, "PBEsol against r²SCAN+rVV10": {"on_each_member's_sign": {"agree": 3, "disagree": 0}, "on_each_pair's_order": {"agree": 3, "disagree": 0}, "mean_difference": -17.8, "mean_absolute_difference_as_percent_of_the_mean_size": 76.5, "mean_absolute_difference_in_changes_between_members_as_percent_of_their_mean_size": 13.9}, "LDA against r²SCAN+rVV10": {"on_each_member's_sign": {"agree": 3, "disagree": 0}, "on_each_pair's_order": {"agree": 3, "disagree": 0}, "mean_difference": -4.8, "mean_absolute_difference_as_percent_of_the_mean_size": 20.7, "mean_absolute_difference_in_changes_between_members_as_percent_of_their_mean_size": 14.5}, "HSE06 against r²SCAN+rVV10": {"on_each_member's_sign": {"agree": 3, "disagree": 0}, "on_each_pair's_order": {"agree": 2, "disagree": 0, "too_close_to_tell": 1}, "mean_difference": -26.7, "mean_absolute_difference_as_percent_of_the_mean_size": 115.1, "mean_absolute_difference_in_changes_between_members_as_percent_of_their_mean_size": 58.2}}}, {"quantity": "the tetragonal (P4₂/nmc) phase's energy over the polar phase's, in meV per formula unit", "methods_and_checks": ["DFT, from structures that the learned potential PET-MAD proposed. Each semilocal functional has its own relaxations, and any other method is a single point on those of r²SCAN+rVV10. The nearest checks against measurements follow, for r²SCAN+rVV10. The tetragonal phase's energy over the monoclinic's at 0 K, against the heats of that change in hot HfO2 and ZrO2: 28% too high on 2 values (mark 30%); the change is 98% off. This missed our marks. Whether the dopants with which one lab found a high remanent polarisation (Y, La, Sr, Ba, Nd, Sm and Er) favour polar over monoclinic HfO2, at 6.25%, more than those with a low one (Al, Ga, In, Mg, Co and Ni): 42 of 42 pairs go the right way. This met our marks. The order within either group wasn't tested. Which way HfO2's phases move with more Y, Sr, Ba, Mg or Ce, against experiment: 5 of 6 go the right way. This met our marks. The wrong one is Mg's."], "members": [{"member": "La", "r²SCAN+rVV10": 0.7, "r²SCAN": 4.5, "PBEsol": 0.0, "LDA": -16.4, "HSE06": 3.3}, {"member": "Al", "r²SCAN+rVV10": -11.0, "r²SCAN": -4.5, "PBEsol": -8.8, "LDA": -26.5, "HSE06": -1.9}, {"member": "Y", "r²SCAN+rVV10": -2.0, "r²SCAN": 4.4, "PBEsol": -2.0, "LDA": -22.2, "HSE06": 4.9}], "agreement": {"margin": 2.0, "all methods": {"on_each_member's_sign": {"agree": 0, "disagree": 2, "too_close_to_tell": 1}, "on_each_pair's_order": {"agree": 2, "disagree": 0, "too_close_to_tell": 1}}, "r²SCAN against r²SCAN+rVV10": {"on_each_member's_sign": {"agree": 1, "disagree": 0, "too_close_to_tell": 2}, "on_each_pair's_order": {"agree": 2, "disagree": 0, "too_close_to_tell": 1}, "mean_difference": 5.57, "mean_absolute_difference_as_percent_of_the_mean_size": 121.9, "mean_absolute_difference_in_changes_between_members_as_percent_of_their_mean_size": 23.1}, "PBEsol against r²SCAN+rVV10": {"on_each_member's_sign": {"agree": 1, "disagree": 0, "too_close_to_tell": 2}, "on_each_pair's_order": {"agree": 2, "disagree": 0, "too_close_to_tell": 1}, "mean_difference": 0.5, "mean_absolute_difference_as_percent_of_the_mean_size": 21.2, "mean_absolute_difference_in_changes_between_members_as_percent_of_their_mean_size": 24.8}, "LDA against r²SCAN+rVV10": {"on_each_member's_sign": {"agree": 1, "disagree": 0, "too_close_to_tell": 2}, "on_each_pair's_order": {"agree": 3, "disagree": 0}, "mean_difference": -17.6, "mean_absolute_difference_as_percent_of_the_mean_size": 385.4, "mean_absolute_difference_in_changes_between_members_as_percent_of_their_mean_size": 40.2}, "HSE06 against r²SCAN+rVV10": {"on_each_member's_sign": {"agree": 0, "disagree": 0, "too_close_to_tell": 3}, "on_each_pair's_order": {"agree": 2, "disagree": 0, "too_close_to_tell": 1}, "mean_difference": 6.2, "mean_absolute_difference_as_percent_of_the_mean_size": 135.8, "mean_absolute_difference_in_changes_between_members_as_percent_of_their_mean_size": 55.6}}}, {"quantity": "the polar phase's gap, in eV", "methods_and_checks": ["DFT, from structures that the learned potential PET-MAD proposed. Each semilocal functional has its own relaxations, and any other method is a single point on those of r²SCAN+rVV10. The gap counts a defect's level. The nearest checks against measurements follow. The HSE06 gap, against a film of Hf0.5Zr0.5O2: 6% too high on 1 value (mark 10%). This met our marks."], "members": [{"member": "La", "r²SCAN+rVV10": 3.8, "r²SCAN": 3.83, "PBEsol": 3.36, "LDA": 3.34, "HSE06": 4.86}, {"member": "Al", "r²SCAN+rVV10": 4.04, "r²SCAN": 4.11, "PBEsol": 3.61, "LDA": 3.58, "HSE06": 5.19}, {"member": "Y", "r²SCAN+rVV10": 3.71, "r²SCAN": 3.77, "PBEsol": 3.32, "LDA": 3.29, "HSE06": 4.8}], "agreement": {"margin": 0.03, "all methods": {"on_each_member's_sign": {"agree": 3, "disagree": 0}, "on_each_pair's_order": {"agree": 3, "disagree": 0}}, "r²SCAN against r²SCAN+rVV10": {"on_each_member's_sign": {"agree": 3, "disagree": 0}, "on_each_pair's_order": {"agree": 3, "disagree": 0}, "mean_difference": 0.0533, "mean_absolute_difference_as_percent_of_the_mean_size": 1.4, "mean_absolute_difference_in_changes_between_members_as_percent_of_their_mean_size": 12.1}, "PBEsol against r²SCAN+rVV10": {"on_each_member's_sign": {"agree": 3, "disagree": 0}, "on_each_pair's_order": {"agree": 3, "disagree": 0}, "mean_difference": -0.42, "mean_absolute_difference_as_percent_of_the_mean_size": 10.9, "mean_absolute_difference_in_changes_between_members_as_percent_of_their_mean_size": 15.2}, "LDA against r²SCAN+rVV10": {"on_each_member's_sign": {"agree": 3, "disagree": 0}, "on_each_pair's_order": {"agree": 3, "disagree": 0}, "mean_difference": -0.447, "mean_absolute_difference_as_percent_of_the_mean_size": 11.6, "mean_absolute_difference_in_changes_between_members_as_percent_of_their_mean_size": 12.1}, "HSE06 against r²SCAN+rVV10": {"on_each_member's_sign": {"agree": 3, "disagree": 0}, "on_each_pair's_order": {"agree": 3, "disagree": 0}, "mean_difference": 1.1, "mean_absolute_difference_as_percent_of_the_mean_size": 28.6, "mean_absolute_difference_in_changes_between_members_as_percent_of_their_mean_size": 27.3}}}, {"quantity": "the barrier to uniform reversal by the tetragonal structure, in meV per formula unit", "methods_and_checks": ["DFT, from structures that the learned potential PET-MAD proposed. Each semilocal functional has its own relaxations, and any other method is a single point on those of r²SCAN+rVV10. A barrier is its top over the starting state, so it leaves out the larger climb from any lower structure on the way. Barriers have no measured values. The nearest checks against measurements follow, for r²SCAN+rVV10. The steepest slope of a uniform reversal's energy against its polarisation, on the route where it's least, against the coercive fields along c of (111) HfO2 films with Ce, Y or Zr: 7.7 times as large on 5 values (mark 50%). This missed our marks. Films switch by nuclei and moving walls."], "members": [{"member": "La", "r²SCAN+rVV10": 37.7, "r²SCAN": 35.9, "PBEsol": 34.7, "LDA": 33.3, "HSE06": 33.4}, {"member": "Al", "r²SCAN+rVV10": 21.0, "r²SCAN": 25.8, "PBEsol": 21.2, "LDA": 18.5, "HSE06": 21.9}, {"member": "Y", "r²SCAN+rVV10": 32.8, "r²SCAN": 32.6, "PBEsol": 31.7, "LDA": 27.8, "HSE06": 32.3}], "agreement": {"margin": 2.0, "all methods": {"on_each_member's_sign": {"agree": 3, "disagree": 0}, "on_each_pair's_order": {"agree": 2, "disagree": 0, "too_close_to_tell": 1}}, "r²SCAN against r²SCAN+rVV10": {"on_each_member's_sign": {"agree": 3, "disagree": 0}, "on_each_pair's_order": {"agree": 3, "disagree": 0}, "mean_difference": 0.933, "mean_absolute_difference_as_percent_of_the_mean_size": 7.4, "mean_absolute_difference_in_changes_between_members_as_percent_of_their_mean_size": 39.5}, "PBEsol against r²SCAN+rVV10": {"on_each_member's_sign": {"agree": 3, "disagree": 0}, "on_each_pair's_order": {"agree": 3, "disagree": 0}, "mean_difference": -1.3, "mean_absolute_difference_as_percent_of_the_mean_size": 4.7, "mean_absolute_difference_in_changes_between_members_as_percent_of_their_mean_size": 19.2}, "LDA against r²SCAN+rVV10": {"on_each_member's_sign": {"agree": 3, "disagree": 0}, "on_each_pair's_order": {"agree": 3, "disagree": 0}, "mean_difference": -3.97, "mean_absolute_difference_as_percent_of_the_mean_size": 13.0, "mean_absolute_difference_in_changes_between_members_as_percent_of_their_mean_size": 15.0}, "HSE06 against r²SCAN+rVV10": {"on_each_member's_sign": {"agree": 3, "disagree": 0}, "on_each_pair's_order": {"agree": 2, "disagree": 0, "too_close_to_tell": 1}, "mean_difference": -1.3, "mean_absolute_difference_as_percent_of_the_mean_size": 6.2, "mean_absolute_difference_in_changes_between_members_as_percent_of_their_mean_size": 31.1}}}, {"quantity": "the barrier to uniform reversal across the cation planes, in meV per formula unit", "methods_and_checks": ["DFT, from structures that the learned potential PET-MAD proposed. Each semilocal functional has its own relaxations, and any other method is a single point on those of r²SCAN+rVV10. A barrier is its top over the starting state, so it leaves out the larger climb from any lower structure on the way. Barriers have no measured values. The nearest checks against measurements follow, for r²SCAN+rVV10. The steepest slope of a uniform reversal's energy against its polarisation, on the route where it's least, against the coercive fields along c of (111) HfO2 films with Ce, Y or Zr: 7.7 times as large on 5 values (mark 50%). This missed our marks. Films switch by nuclei and moving walls."], "members": [{"member": "La", "r²SCAN+rVV10": 121.8, "r²SCAN": 132.7, "PBEsol": 125.4, "LDA": 123.5, "HSE06": 151.0}, {"member": "Al", "r²SCAN+rVV10": 115.7, "r²SCAN": 128.9, "PBEsol": 118.6, "LDA": 113.9, "HSE06": 147.7}, {"member": "Y", "r²SCAN+rVV10": 130.6, "r²SCAN": 142.1, "PBEsol": 134.1, "LDA": 132.1, "HSE06": 161.7}], "agreement": {"margin": 2.0, "all methods": {"on_each_member's_sign": {"agree": 3, "disagree": 0}, "on_each_pair's_order": {"agree": 3, "disagree": 0}}, "r²SCAN against r²SCAN+rVV10": {"on_each_member's_sign": {"agree": 3, "disagree": 0}, "on_each_pair's_order": {"agree": 3, "disagree": 0}, "mean_difference": 11.9, "mean_absolute_difference_as_percent_of_the_mean_size": 9.7, "mean_absolute_difference_in_changes_between_members_as_percent_of_their_mean_size": 15.4}, "PBEsol against r²SCAN+rVV10": {"on_each_member's_sign": {"agree": 3, "disagree": 0}, "on_each_pair's_order": {"agree": 3, "disagree": 0}, "mean_difference": 3.33, "mean_absolute_difference_as_percent_of_the_mean_size": 2.7, "mean_absolute_difference_in_changes_between_members_as_percent_of_their_mean_size": 4.7}, "LDA against r²SCAN+rVV10": {"on_each_member's_sign": {"agree": 3, "disagree": 0}, "on_each_pair's_order": {"agree": 3, "disagree": 0}, "mean_difference": 0.467, "mean_absolute_difference_as_percent_of_the_mean_size": 1.4, "mean_absolute_difference_in_changes_between_members_as_percent_of_their_mean_size": 23.5}, "HSE06 against r²SCAN+rVV10": {"on_each_member's_sign": {"agree": 3, "disagree": 0}, "on_each_pair's_order": {"agree": 3, "disagree": 0}, "mean_difference": 30.8, "mean_absolute_difference_as_percent_of_the_mean_size": 25.1, "mean_absolute_difference_in_changes_between_members_as_percent_of_their_mean_size": 18.8}}}, {"quantity": "the barrier on the lowest free path found, in meV per formula unit", "methods_and_checks": ["DFT, from structures that the learned potential PET-MAD proposed. Each semilocal functional has its own relaxations, and any other method is a single point on those of r²SCAN+rVV10. A barrier is its top over the starting state, so it leaves out the larger climb from any lower structure on the way. On a free path the rows of atoms needn't reverse in step, so its barrier depends on the cell's size. The main method is r²SCAN+rVV10. The other methods have only the saddle that is highest in the main one. Barriers have no measured values. The nearest checks against measurements follow, for r²SCAN+rVV10. The steepest slope of a uniform reversal's energy against its polarisation, on the route where it's least, against the coercive fields along c of (111) HfO2 films with Ce, Y or Zr: 7.7 times as large on 5 values (mark 50%). This missed our marks. Films switch by nuclei and moving walls."], "members": [{"member": "La", "note": "Its own record lists a doubt. In r²SCAN and PBEsol no saddle was found near the free path's top, so it has no value there.", "r²SCAN+rVV10": 32.7, "LDA": 27.2, "HSE06": 28.8}, {"member": "Al", "r²SCAN+rVV10": 13.5, "r²SCAN": 13.4, "PBEsol": 14.6, "LDA": 10.5, "HSE06": 13.6}, {"member": "Y", "r²SCAN+rVV10": 28.9, "r²SCAN": 28.5, "PBEsol": 28.4, "LDA": 25.0, "HSE06": 27.9}], "agreement": {"margin": 2.0, "all methods": {"on_each_member's_sign": {"agree": 3, "disagree": 0}, "on_each_pair's_order": {"agree": 2, "disagree": 0, "too_close_to_tell": 1}}, "LDA against r²SCAN+rVV10": {"on_each_member's_sign": {"agree": 3, "disagree": 0}, "on_each_pair's_order": {"agree": 3, "disagree": 0}, "mean_difference": -4.13, "mean_absolute_difference_as_percent_of_the_mean_size": 16.5, "mean_absolute_difference_in_changes_between_members_as_percent_of_their_mean_size": 13.0}, "HSE06 against r²SCAN+rVV10": {"on_each_member's_sign": {"agree": 3, "disagree": 0}, "on_each_pair's_order": {"agree": 2, "disagree": 0, "too_close_to_tell": 1}, "mean_difference": -1.6, "mean_absolute_difference_as_percent_of_the_mean_size": 6.7, "mean_absolute_difference_in_changes_between_members_as_percent_of_their_mean_size": 20.8}, "r²SCAN against r²SCAN+rVV10": {"on_each_member's_sign": {"agree": 2, "disagree": 0}, "on_each_pair's_order": {"agree": 1, "disagree": 0}, "mean_difference": -0.25, "mean_absolute_difference_as_percent_of_the_mean_size": 1.2, "mean_absolute_difference_in_changes_between_members_as_percent_of_their_mean_size": 1.9}, "PBEsol against r²SCAN+rVV10": {"on_each_member's_sign": {"agree": 2, "disagree": 0}, "on_each_pair's_order": {"agree": 1, "disagree": 0}, "mean_difference": 0.3, "mean_absolute_difference_as_percent_of_the_mean_size": 3.8, "mean_absolute_difference_in_changes_between_members_as_percent_of_their_mean_size": 10.4}}}, {"quantity": "the polarisation that reverses by the tetragonal structure, in μC/cm²", "methods_and_checks": ["DFT, from structures that the learned potential PET-MAD proposed. Each semilocal functional has its own relaxations, and any other method is a single point on those of r²SCAN+rVV10. The nearest checks against measurements follow, for r²SCAN+rVV10. The polarisation by the tetragonal route, against spontaneous ones inferred from Y-doped HfO2 films: 12% off on 3 values (mark 20%). This met our marks. That polarisation, against √3 times the remanent one of (111) HfO2 films with Ce, Y or Zr: 2.1 times as large on 5 values (mark 20%); the changes are 46% off; 2 of 2 go the right way. This missed our marks. A remanent value counts only the part of a film that is polar and switches."], "members": [{"member": "La", "r²SCAN+rVV10": 47.3, "r²SCAN": 45.4, "PBEsol": 47.9, "LDA": 49.2}, {"member": "Al", "r²SCAN+rVV10": 43.8, "r²SCAN": 41.6, "PBEsol": 45.1, "LDA": 46.8}, {"member": "Y", "r²SCAN+rVV10": 47.8, "r²SCAN": 46.0, "PBEsol": 48.6, "LDA": 50.0}], "agreement": {"margin": 0.3, "all methods": {"on_each_member's_sign": {"agree": 3, "disagree": 0}, "on_each_pair's_order": {"agree": 3, "disagree": 0}}, "r²SCAN against r²SCAN+rVV10": {"on_each_member's_sign": {"agree": 3, "disagree": 0}, "on_each_pair's_order": {"agree": 3, "disagree": 0}, "mean_difference": -1.97, "mean_absolute_difference_as_percent_of_the_mean_size": 4.2, "mean_absolute_difference_in_changes_between_members_as_percent_of_their_mean_size": 10.0}, "PBEsol against r²SCAN+rVV10": {"on_each_member's_sign": {"agree": 3, "disagree": 0}, "on_each_pair's_order": {"agree": 3, "disagree": 0}, "mean_difference": 0.9, "mean_absolute_difference_as_percent_of_the_mean_size": 1.9, "mean_absolute_difference_in_changes_between_members_as_percent_of_their_mean_size": 17.5}, "LDA against r²SCAN+rVV10": {"on_each_member's_sign": {"agree": 3, "disagree": 0}, "on_each_pair's_order": {"agree": 3, "disagree": 0}, "mean_difference": 2.37, "mean_absolute_difference_as_percent_of_the_mean_size": 5.1, "mean_absolute_difference_in_changes_between_members_as_percent_of_their_mean_size": 27.5}}}, {"quantity": "the polarisation that reverses across the cation planes, in μC/cm²", "methods_and_checks": ["DFT, from structures that the learned potential PET-MAD proposed. Each semilocal functional has its own relaxations, and any other method is a single point on those of r²SCAN+rVV10. The nearest checks against measurements follow, for r²SCAN+rVV10. The polarisation by the tetragonal route, against spontaneous ones inferred from Y-doped HfO2 films: 12% off on 3 values (mark 20%). This met our marks. That polarisation, against √3 times the remanent one of (111) HfO2 films with Ce, Y or Zr: 2.1 times as large on 5 values (mark 20%); the changes are 46% off; 2 of 2 go the right way. This missed our marks. A remanent value counts only the part of a film that is polar and switches."], "members": [{"member": "La", "r²SCAN+rVV10": 65.0, "r²SCAN": 66.6, "PBEsol": 65.4, "LDA": 65.3}, {"member": "Al", "r²SCAN+rVV10": 69.9, "r²SCAN": 71.4, "PBEsol": 69.6, "LDA": 69.3}, {"member": "Y", "r²SCAN+rVV10": 66.4, "r²SCAN": 67.7, "PBEsol": 66.3, "LDA": 66.6}], "agreement": {"margin": 0.3, "all methods": {"on_each_member's_sign": {"agree": 3, "disagree": 0}, "on_each_pair's_order": {"agree": 3, "disagree": 0}}, "r²SCAN against r²SCAN+rVV10": {"on_each_member's_sign": {"agree": 3, "disagree": 0}, "on_each_pair's_order": {"agree": 3, "disagree": 0}, "mean_difference": 1.47, "mean_absolute_difference_as_percent_of_the_mean_size": 2.2, "mean_absolute_difference_in_changes_between_members_as_percent_of_their_mean_size": 6.1}, "PBEsol against r²SCAN+rVV10": {"on_each_member's_sign": {"agree": 3, "disagree": 0}, "on_each_pair's_order": {"agree": 3, "disagree": 0}, "mean_difference": 0.0, "mean_absolute_difference_as_percent_of_the_mean_size": 0.4, "mean_absolute_difference_in_changes_between_members_as_percent_of_their_mean_size": 14.3}, "LDA against r²SCAN+rVV10": {"on_each_member's_sign": {"agree": 3, "disagree": 0}, "on_each_pair's_order": {"agree": 3, "disagree": 0}, "mean_difference": -0.0333, "mean_absolute_difference_as_percent_of_the_mean_size": 0.5, "mean_absolute_difference_in_changes_between_members_as_percent_of_their_mean_size": 18.4}}}]}